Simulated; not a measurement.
{"formula": "BiIn2GaS6", "space_group": "P2_1/m", "property": "Bader charges", "method": {"name": "r²SCAN+rVV10, with Bader's analysis of the density", "program": "our DFT code", "known_error": "In our tests on over 100 crystals, our DFT code's and VASP's mean charges of an element differed by 0.01 e in the median, and by about 0.3 e at most, in perchlorates, where our DFT code's match a calculation with all the electrons."}, "notes": ["Sites are numbered by element in the order of the structure's list, and are given only where an element's atoms differ by 0.05 e or more.", "A Bader charge is not an oxidation state: in a salt it's usually smaller, and in an alloy it also counts how the atoms share the space.", "Our own script averages the atoms' charges, and gives any maximum of the density on a bond between two like atoms of a non-metal or metalloid to those atoms.", "The values leave out spin–orbit coupling.", "The remaining notes are on the crystal's structure and ground state.", "Without spin–orbit coupling, the gap in r²SCAN+rVV10 of a compound of Pb, Bi or Po can be far wider than the real one, as it is in PbTe and Bi₂Te₃.", "With spin–orbit coupling a gap in r²SCAN+rVV10 is usually too narrow, so it needn't be nearer the real one than the gap without."], "structure": {"cell": {"a": 11.187, "b": 3.799, "c": 12.284, "beta": 116.81}, "sites": [["Bi", "2e", 0.0936, 0.25, 0.3881], ["In", "2e", 0.24, 0.25, 0.7764], ["In", "2e", 0.4498, 0.25, 0.3563], ["Ga", "2e", 0.6666, 0.25, 0.9059], ["S", "2e", 0.0108, 0.25, 0.7802], ["S", "2e", 0.2381, 0.25, 0.1308], ["S", "2e", 0.4584, 0.25, 0.7336], ["S", "2e", 0.6418, 0.25, 0.0769], ["S", "2e", 0.656, 0.25, 0.5687], ["S", "2e", 0.8593, 0.25, 0.396]], "relaxed_in": "r²SCAN+rVV10", "starting_structure": "a calculated one from the Materials Project"}, "values": {"mean_charges_e": {"Bi": 1.36, "In": 1.45, "Ga": 1.32, "S": -0.93}, "charges_of_unlike_sites_e": {"S1": -0.81, "S2": -0.9, "S3": -0.98, "S4": -0.9, "S5": -1.01, "S6": -0.96}, "mean_basin_volumes_Å3": {"Bi": 22.4, "In": 15.0, "Ga": 12.9, "S": 27.5}}, "ground_state": {"method": "r²SCAN+rVV10", "program": "our DFT code", "energy_above_hull_meV_per_atom": 0, "magnetic_order": "none"}, "run_times": {"this_property": ["Our DFT code, r²SCAN+rVV10 single point with Bader charges (20 atoms, 84 k-points): 18 s on 16 vCPUs (AMD EPYC)."]}}